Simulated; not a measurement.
{"formula": "Ga2BiAs", "space_group": "I-42d", "property": "phonon-limited electrical resistivity", "method": {"name": "An attempt at harmonic phonons and their coupling to the electrons by linear response in r²SCAN, without spin–orbit coupling", "program": "dft", "known_error": "In our tests it gave 0.35 to 1.6 times the measured resistivities of 37 compounds, and typically 0.85 times."}, "notes": ["The run wasn't on the structure given, but on the one to which it relaxes again in r²SCAN without dispersion forces."], "caution": "The crystal's structure or ground state is in some doubt; see the notes after the results.", "values": {"resistivity_300K_microohm_cm": null}, "structure": {"cell": {"a": 5.99, "c": 11.867}, "sites": [["Ga", "8d", 0.2852, 0.25, 0.125], ["Bi", "4a", 0, 0, 0], ["As", "4b", 0, 0, 0.5]], "relaxed_in": "r²SCAN+rVV10", "starting_structure": "a calculated one from the Alexandria database"}, "ground_state": {"method": "r²SCAN+rVV10", "program": "dft", "energy_above_hull_meV_per_atom": 33, "magnetic_order": "none"}, "notes_on_the_results": {"notes": ["No value is given. On its mesh of k-points, and without spin–orbit coupling, r²SCAN gives it a gap of about 0.1 eV, so the linear response wasn't started. The crystal may be a semiconductor, or a semimetal whose small pockets that mesh misses.", "The remaining notes are on the crystal's structure and ground state.", "The ground state's bands, in r²SCAN+rVV10, touch or overlap only slightly, and that functional can close a real gap."]}, "run_times": {"this_property": ["r²SCAN single point, 2 runs (8 atoms): 8 s (75 k-points) and 12 s (200 k-points) on 4 vCPUs (AMD EPYC).", "r²SCAN relaxation (8 atoms, 5×5×5 k-mesh, 5 steps): 14 s on 4 vCPUs (AMD EPYC).", "Together these used 2.3 vCPU-minutes."]}}